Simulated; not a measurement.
{"material": "TiNi₃ on Si(001)", "family": "metallic compounds on silicon and germanium", "design": {"semiconductor": "Si", "face": "(001)", "contact": "TiNi3"}, "name": "TiNi₃ on Si(001)", "semiconductor": "Si", "semiconductor_face": "(001)", "contact": "TiNi3", "contact_structure": "relaxed from COD 1010452", "contact_space_group": "P6_3/mmc", "spin": "none, so any magnetic order is left out", "terminating_element": null, "segregated_element": null, "method": "Periodic cells of alternating semiconductor and contact, each with two interfaces and its own orientation of the contact, which takes the strain. The learned potential PET-MAD chose each cell's endings and arrangement. Our DFT code then relaxed all but the semiconductor's middle in r²SCAN (PAW, 480 eV). A barrier joins r²SCAN's Fermi level to the bulk's HSE06 band edges through the electrostatic potential in that middle, with spin–orbit coupling in the valence edge. It and the interface energy are means of the cell's two interfaces. The interface energy is against the bulk semiconductor and the strained contact, whose strain energy is the learned potential's, at the chemical potentials given, which are in the middle of any range that is left free, and against the pure element for any added atoms. That with no reservoir has each cell at the potentials that favour it least, of those that the two crystals allow. A relaxation has settled once its forces are under 0.12 eV/Å and the next step promises under 0.03 eV, or once they are under 0.35 eV/Å and two steps have gained under 0.03 eV.", "check_against_measurements": {"summary": "This method failed its comparison with measurements on such contacts. Against published barriers of 12 compound contacts on Si and Ge, half of them sputtered nitrides and most with one reading, it was 0.30 eV off (root mean square). The difference between two contacts was 0.36 eV off, which is worse than the 0.26 eV of predicting none, and had the right sign in only 7 of 18 pairs that differ by 0.2 eV or more. Three of the nitrides, including the worst miss, had an amorphous layer at the interface, which the calculation lacks, but it fails without them too. SiGe and interface energies are unchecked. So these values are this method's, and aren't known to be a real contact's.", "properties": {}}, "notes": ["every interface is clean and at 0 K; the search lets the outer 3 to 4 Å of each crystal mix, which for a reactive metal can take up most or all of the contact, as that may be only 11 Å thick", "the search is short and can miss the lowest arrangement, and the barriers have no image lowering or band bending", "the k-mesh is shifted to leave out the zone's centre, so states at a band's very edge aren't sampled; a negative barrier means that the Fermi level lies in the band, and its size is rough", "VASP supplied the band edges' small steps from the k-mesh to the true extrema, and the spin–orbit shift"], "caution": "Some of these results are doubtful; see the notes after them.", "electron_barrier_eV": 0.38, "hole_barrier_eV": 0.74, "hse06_band_gap_eV": 1.12, "interface_energy_J_per_m2": 0.29, "interface_energy_with_no_reservoir_J_per_m2": 0.53, "values_are": "means over the cells", "cells_without_a_result": 0, "barrier_standard_error_eV": 0.14, "barrier_standard_error_is": "from the 0.14 eV by which such a contact's cells usually scatter", "chemical_potentials_against_the_elements_eV": {"Si": 0.0, "Ti": -0.94, "Ni": -0.31}, "cells": [{"contact_face": "(10-10)", "contact_strains_percent": [1.5, -6.6], "area_angstrom2": 118.4, "formula": "Ni122Si145Ti37", "electron_barrier_eV": 0.38, "hole_barrier_eV": 0.74, "interface_energy_J_per_m2": 0.29, "rough_electron_barriers_at_the_semiconductors_upper_and_lower_faces_from_the_field_in_its_middle_eV": [0.32, 0.43], "depth_of_the_deepest_atom_whose_bonding_differs_from_the_bulks_angstrom": 4.1, "k_mesh": [4, 2, 1], "largest_force_eV_per_angstrom": 0.093, "relaxation_settled": true, "thickest_mixed_layer_angstrom": 4.0, "contact_atoms": 159, "contact_atoms_over_3.6_angstrom_from_the_semiconductors": 80, "structure_from_the_learned_potential": {"lattice_angstrom": [[7.693, 0.0, 0.0], [0.0, 15.386, 0.0], [0.141, 4.737, 38.17]], "species": ["Ni", "Ni", "Ni", "Ni", "Ni", "Ni", "Ti", "Ni", "Ti", "Ti", "Ni", "Ti", "Ti", "Ni", "Ni", "Ni", "Ni", "Ti", "Ni", "Ni", "Ni", "Ni", "Ni", "Si", "Ti", "Ti", "Ni", "Ti", "Ni", "Ni", "Si", "Ni", "Ni", "Ni", "Ni", "Ni", "Ni", "Ni", "Ni", "Ni", "Ni", "Ni", "Si", "Si", "Si", "Ni", "Ni", "Ni", "Si", "Si", "Si", "Ni", "Si", "Si", "Si", "Si", "Si", "Si", "Si", "Si", "Si", "Si", "Si", "Si", "Si", "Si", "Si", "Si", "Si", "Si", "Si", "Si", "Si", "Si", "Si", "Si", "Si", "Si", "Si", "Si", "Si", "Si", "Si", "Si", "Si", "Si", "Si", "Si", "Si", "Si", "Si", "Si", "Si", "Si", "Si", "Si", "Si", "Si", "Si", "Si", "Si", "Si", "Si", "Si", "Si", "Si", "Si", "Si", "Si", "Si", "Si", "Si", "Si", "Si", "Si", "Si", "Si", "Si", "Si", "Si", "Si", "Si", "Si", "Si", "Si", "Si", "Si", "Si", "Si", "Si", "Si", "Si", "Si", "Si", "Si", "Si", "Si", "Si", "Si", "Si", "Si", "Si", "Si", "Si", "Si", "Si", "Si", "Si", "Si", "Si", "Si", "Si", "Si", "Si", "Si", "Si", "Si", "Si", "Si", "Si", "Si", "Si", "Si", "Si", "Si", "Si", "Si", "Si", "Si", "Si", "Si", "Si", "Ni", "Ti", "Si", "Si", "Si", "Si", "Si", "Si", "Si", "Ni", "Ni", "Ni", "Ni", "Si", "Si", "Si", "Ni", "Ni", "Ni", "Si", "Si", "Si", "Si", "Si", "Ni", "Ni", "Ni", "Ni", "Ni", "Si", "Ni", "Ti", "Ti", "Ni", "Ni", "Ti", "Ni", "Ni", "Si", "Ni", "Ni", "Ni", "Ni", "Ti", "Ni", "Ni", "Ti", "Ti", "Ti", "Ni", "Ti", "Ni", "Ti", "Ni", "Ni", "Ni", "Ni", "Ni", "Ni", "Ni", "Ti", "Ti", "Ti", "Ni", "Ni", "Ni", "Ni", "Ni", "Ni", "Ni", "Ni", "Ni", "Ni", "Ni", "Ni", "Ni", "Ni", "Ni", "Ni", "Ni", "Ni", "Ti", "Ti", "Ti", "Ni", "Ni", "Ni", "Ni", "Ni", "Ni", "Ni", "Ni", "Ni", "Ti", "Ti", "Ti", "Ti", "Ti", "Ti", "Ni", "Ni", "Ni", "Ni", "Ni", "Ni", "Ni", "Ni", "Ni", "Ti", "Ti", "Ti", "Ni", "Ni", "Ni", "Ni", "Ni", "Ni", "Ni", "Ni", "Ni", "Ni", "Ni", "Ni", "Ni", "Ni", "Ni", "Ni", "Ni", "Ni", "Ti", "Ti", "Ti"], "cartesian_positions_angstrom": [[1.894, 5.036, -15.5], [1.904, 2.587, -15.488], [1.906, 15.26, -15.414], [1.891, 7.698, -15.423], [1.896, 10.12, -15.398], [1.901, 12.827, -15.381], [0.022, 1.198, -14.698], [7.646, 3.808, -14.669], [3.813, 11.479, -14.622], [7.678, 11.472, -14.622], [3.859, 3.806, -14.66], [3.78, 6.355, -14.631], [7.678, 6.342, -14.63], [3.853, 8.857, -14.599], [7.628, 8.85, -14.596], [7.685, 14.054, -14.579], [3.811, 14.069, -14.571], [3.77, 1.246, -14.581], [5.749, 12.797, -13.912], [5.749, 15.39, -13.9], [5.743, 10.138, -13.854], [5.734, 5.149, -13.83], [5.756, 2.548, -13.806], [5.736, 7.826, -13.449], [1.939, 3.873, -13.396], [1.891, 8.893, -13.176], [1.901, 11.507, -13.167], [1.902, 14.193, -13.128], [1.859, 6.407, -13.059], [1.844, 1.33, -12.964], [7.604, 2.513, -12.44], [7.673, 10.25, -12.341], [3.822, 10.253, -12.34], [3.778, 5.143, -12.274], [7.658, 4.98, -12.272], [3.833, 2.563, -12.241], [3.836, 7.71, -12.227], [7.63, 7.701, -12.225], [3.853, 12.843, -12.18], [7.65, 12.83, -12.181], [3.909, 0.021, -12.166], [7.588, 0.018, -12.134], [5.752, 14.112, -12.062], [5.749, 11.459, -11.996], [5.628, 3.946, -11.839], [5.747, 9.176, -11.333], [5.76, 6.182, -11.299], [5.892, 1.76, -11.192], [1.882, 5.09, -11.112], [1.914, 12.275, -11.093], [1.959, 2.738, -11.047], [1.906, 10.086, -10.91], [0.057, 8.973, -10.262], [3.758, 8.974, -10.251], [3.848, 1.231, -10.248], [3.79, 6.5, -10.242], [3.813, 14.042, -10.214], [0.03, 6.494, -10.242], [0.036, 14.004, -10.21], [0.106, 1.145, -10.146], [5.76, 9.508, -8.956], [5.763, 5.864, -8.944], [5.768, 13.569, -8.898], [5.79, 1.847, -8.891], [1.934, 13.514, -8.81], [1.924, 5.855, -8.806], [1.981, 1.803, -8.79], [1.912, 9.607, -8.76], [5.77, 11.529, -7.653], [5.773, 3.866, -7.634], [1.924, 3.837, -7.539], [5.762, 7.695, -7.472], [1.924, 11.566, -7.463], [5.784, 15.391, -7.437], [1.912, 7.725, -7.39], [1.943, 15.345, -7.344], [3.888, 11.542, -6.16], [3.885, -0.0, -6.07], [3.871, 3.848, -6.175], [3.862, 7.69, -6.094], [-0.04, 11.543, -6.161], [-0.01, 0.002, -6.074], [-0.022, 3.848, -6.174], [-0.031, 7.69, -6.091], [3.846, 13.462, -4.76], [3.846, 1.923, -4.76], [3.846, 5.77, -4.76], [3.846, 9.616, -4.76], [0.0, 13.462, -4.76], [0.0, 1.923, -4.76], [0.0, 5.77, -4.76], [0.0, 9.616, -4.76], [5.77, 9.616, -3.4], [5.77, 13.462, -3.4], [5.77, 1.923, -3.4], [5.77, 5.77, -3.4], [1.923, 9.616, -3.4], [1.923, 13.462, -3.4], [1.923, 1.923, -3.4], [1.923, 5.77, -3.4], [5.77, 11.539, -2.04], [5.77, 15.386, -2.04], [5.77, 3.846, -2.04], [5.77, 7.693, -2.04], [1.923, 11.539, -2.04], [1.923, 15.386, -2.04], [1.923, 3.846, -2.04], [1.923, 7.693, -2.04], [0.0, 7.693, -0.68], [0.0, 11.539, -0.68], [0.0, 0.0, -0.68], [0.0, 3.846, -0.68], [3.846, 7.693, -0.68], [3.846, 11.539, -0.68], [3.846, 0.0, -0.68], [3.846, 3.846, -0.68], [0.0, 9.616, 0.68], [0.0, 13.462, 0.68], [0.0, 1.923, 0.68], [0.0, 5.77, 0.68], [3.846, 9.616, 0.68], [3.846, 13.462, 0.68], [3.846, 1.923, 0.68], [3.846, 5.77, 0.68], [1.923, 5.77, 2.04], [1.923, 9.616, 2.04], [1.923, 13.462, 2.04], [1.923, 1.923, 2.04], [5.77, 5.77, 2.04], [5.77, 9.616, 2.04], [5.77, 13.462, 2.04], [5.77, 1.923, 2.04], [1.923, 7.693, 3.4], [1.923, 11.539, 3.4], [1.923, 15.386, 3.4], [1.923, 3.846, 3.4], [5.77, 7.693, 3.4], [5.77, 11.539, 3.4], [5.77, 15.386, 3.4], [5.77, 3.846, 3.4], [3.846, 3.846, 4.76], [3.846, 7.693, 4.76], [3.846, 11.539, 4.76], [3.846, 0.0, 4.76], [0.0, 3.846, 4.76], [0.0, 7.693, 4.76], [0.0, 11.539, 4.76], [0.0, 0.0, 4.76], [3.827, 5.772, 6.168], [3.815, 9.646, 6.111], [3.882, 13.444, 6.163], [3.835, 1.915, 6.068], [7.728, 5.769, 6.194], [7.678, 9.623, 6.106], [7.732, 13.451, 6.072], [-0.017, 1.918, 6.099], [1.926, 1.97, 7.4], [5.729, 1.848, 7.43], [5.754, 9.666, 7.443], [5.758, 5.722, 7.516], [1.89, 9.686, 7.489], [5.881, 13.337, 7.481], [1.898, 13.434, 7.492], [1.956, 5.818, 7.655], [1.88, 0.054, 8.728], [5.68, 7.746, 8.754], [5.715, 15.278, 8.771], [5.64, 3.722, 8.829], [1.933, 3.781, 8.907], [1.626, 11.582, 8.935], [1.889, 7.845, 8.968], [5.806, 11.487, 8.98], [3.174, 9.879, 9.582], [0.076, 13.662, 9.904], [3.788, 14.48, 9.989], [3.768, 12.089, 10.029], [7.541, 7.925, 10.194], [7.562, 3.767, 10.211], [0.19, 1.061, 10.235], [3.877, 3.843, 10.473], [4.068, 7.738, 10.448], [5.775, 9.524, 10.493], [5.848, 2.162, 10.648], [1.779, 2.722, 10.975], [2.159, 0.235, 10.961], [6.578, 5.826, 11.107], [5.916, 15.186, 11.121], [6.968, 11.6, 11.12], [2.03, 8.483, 11.246], [1.621, 11.348, 11.25], [4.371, 5.801, 11.602], [3.779, 10.095, 11.816], [3.728, 1.714, 11.936], [1.804, 13.572, 11.946], [2.188, 5.998, 12.061], [0.095, 9.532, 12.171], [0.244, 7.19, 12.302], [0.405, 4.556, 12.316], [4.031, 14.761, 12.295], [0.144, 15.187, 12.309], [3.848, 12.32, 12.302], [0.04, 2.293, 12.475], [2.986, 4.035, 12.702], [5.424, 8.085, 12.828], [5.439, 3.683, 12.878], [5.845, 10.685, 12.846], [5.814, 1.108, 12.997], [6.027, 13.392, 12.992], [6.154, 5.881, 13.329], [2.084, 9.964, 13.44], [2.148, 7.751, 13.592], [2.052, 2.053, 13.625], [2.058, 14.899, 13.798], [1.993, 12.41, 13.842], [0.072, 8.532, 14.401], [3.856, 5.872, 14.468], [4.029, 13.636, 14.512], [0.037, 3.398, 14.514], [0.071, 11.122, 14.498], [4.018, 11.098, 14.544], [3.986, 0.807, 14.601], [0.088, 13.703, 14.58], [0.454, 5.899, 14.618], [3.95, 8.54, 14.663], [0.084, 0.81, 14.674], [3.966, 3.332, 14.744], [5.892, 7.25, 15.3], [5.886, 9.71, 15.28], [5.884, 2.173, 15.382], [5.883, 4.643, 15.363], [5.877, 14.867, 15.374], [5.903, 12.437, 15.353], [2.054, 13.665, 16.012], [2.002, 3.4, 15.899], [1.996, 8.541, 16.05], [2.046, 0.837, 16.133], [2.081, 5.947, 16.291], [2.038, 11.095, 16.069], [0.122, 14.934, 16.844], [0.128, 4.664, 16.815], [0.108, 9.814, 16.722], [3.963, 14.926, 16.822], [3.958, 4.652, 16.834], [3.959, 9.824, 16.787], [0.128, 2.132, 16.83], [0.113, 7.231, 16.777], [0.126, 12.372, 16.777], [3.951, 2.102, 16.864], [3.973, 7.242, 16.799], [3.966, 12.369, 16.781], [5.889, 13.643, 17.509], [5.889, 3.398, 17.51], [5.892, 8.524, 17.434], [5.884, 0.839, 17.565], [5.878, 5.958, 17.541], [5.888, 11.073, 17.524], [2.044, 14.996, 18.275], [2.038, 4.69, 18.305], [2.03, 9.867, 18.223], [2.036, 2.07, 18.28], [2.037, 7.221, 18.288], [2.041, 12.321, 18.232], [3.964, 0.826, 19.08], [3.962, 5.961, 19.047], [3.964, 11.094, 19.023], [3.969, 3.391, 19.085], [3.976, 8.527, 19.021], [3.959, 13.648, 19.054], [0.109, 3.387, 19.077], [0.098, 8.533, 19.012], [0.123, 13.646, 19.058], [0.115, 0.829, 19.078], [0.113, 5.961, 19.041], [0.111, 11.093, 19.013], [5.886, 2.052, 19.864], [5.884, 7.193, 19.817], [5.884, 12.313, 19.826], [5.887, 14.977, 19.853], [5.884, 4.745, 19.847], [5.884, 9.867, 19.807], [2.04, 0.838, 20.546], [2.044, 5.953, 20.513], [2.038, 11.106, 20.48], [2.042, 3.389, 20.63], [2.038, 8.537, 20.555], [2.039, 13.654, 20.607], [0.116, 2.112, 21.332], [0.114, 7.252, 21.261], [0.115, 12.354, 21.291], [3.965, 2.116, 21.337], [3.967, 7.252, 21.278], [3.959, 12.36, 21.294], [0.117, 4.682, 21.297], [0.112, 9.815, 21.253], [0.116, 14.923, 21.318], [3.965, 4.691, 21.323], [3.963, 9.813, 21.262], [3.963, 14.923, 21.32], [5.886, 0.82, 21.992], [5.88, 5.989, 21.989], [5.881, 11.077, 21.956], [5.884, 3.426, 22.056], [5.887, 8.544, 22.042], [5.885, 13.637, 22.036]]}, "structure_relaxed_in_r2scan": {"lattice_angstrom": [[7.693, 0.0, 0.0], [0.0, 15.386, 0.0], [0.138, 4.742, 38.18]], "species": ["Ni", "Ni", "Ni", "Ni", "Ni", "Ni", "Ti", "Ni", "Ti", "Ti", "Ni", "Ti", "Ti", "Ni", "Ni", "Ni", "Ni", "Ti", "Ni", "Ni", "Ni", "Ni", "Ni", "Si", "Ti", "Ti", "Ni", "Ti", "Ni", "Ni", "Si", "Ni", "Ni", "Ni", "Ni", "Ni", "Ni", "Ni", "Ni", "Ni", "Ni", "Ni", "Si", "Si", "Si", "Ni", "Ni", "Ni", "Si", "Si", "Si", "Ni", "Si", "Si", "Si", "Si", "Si", "Si", "Si", "Si", "Si", "Si", "Si", "Si", "Si", "Si", "Si", "Si", "Si", "Si", "Si", "Si", "Si", "Si", "Si", "Si", "Si", "Si", "Si", "Si", "Si", "Si", "Si", "Si", "Si", "Si", "Si", "Si", "Si", "Si", "Si", "Si", "Si", "Si", "Si", "Si", "Si", "Si", "Si", "Si", "Si", "Si", "Si", "Si", "Si", "Si", "Si", "Si", "Si", "Si", "Si", "Si", "Si", "Si", "Si", "Si", "Si", "Si", "Si", "Si", "Si", "Si", "Si", "Si", "Si", "Si", "Si", "Si", "Si", "Si", "Si", "Si", "Si", "Si", "Si", "Si", "Si", "Si", "Si", "Si", "Si", "Si", "Si", "Si", "Si", "Si", "Si", "Si", "Si", "Si", "Si", "Si", "Si", "Si", "Si", "Si", "Si", "Si", "Si", "Si", "Si", "Si", "Si", "Si", "Si", "Si", "Si", "Si", "Si", "Si", "Si", "Si", "Ni", "Ti", "Si", "Si", "Si", "Si", "Si", "Si", "Si", "Ni", "Ni", "Ni", "Ni", "Si", "Si", "Si", "Ni", "Ni", "Ni", "Si", "Si", "Si", "Si", "Si", "Ni", "Ni", "Ni", "Ni", "Ni", "Si", "Ni", "Ti", "Ti", "Ni", "Ni", "Ti", "Ni", "Ni", "Si", "Ni", "Ni", "Ni", "Ni", "Ti", "Ni", "Ni", "Ti", "Ti", "Ti", "Ni", "Ti", "Ni", "Ti", "Ni", "Ni", "Ni", "Ni", "Ni", "Ni", "Ni", "Ti", "Ti", "Ti", "Ni", "Ni", "Ni", "Ni", "Ni", "Ni", "Ni", "Ni", "Ni", "Ni", "Ni", "Ni", "Ni", "Ni", "Ni", "Ni", "Ni", "Ni", "Ti", "Ti", "Ti", "Ni", "Ni", "Ni", "Ni", "Ni", "Ni", "Ni", "Ni", "Ni", "Ti", "Ti", "Ti", "Ti", "Ti", "Ti", "Ni", "Ni", "Ni", "Ni", "Ni", "Ni", "Ni", "Ni", "Ni", "Ti", "Ti", "Ti", "Ni", "Ni", "Ni", "Ni", "Ni", "Ni", "Ni", "Ni", "Ni", "Ni", "Ni", "Ni", "Ni", "Ni", "Ni", "Ni", "Ni", "Ni", "Ti", "Ti", "Ti"], "cartesian_positions_angstrom": [[1.903, 5.032, -15.509], [1.908, 2.579, -15.493], [1.91, 15.259, -15.425], [1.896, 7.675, -15.433], [1.9, 10.115, -15.394], [1.903, 12.808, -15.386], [0.03, 1.199, -14.691], [7.65, 3.816, -14.704], [3.824, 11.47, -14.622], [7.672, 11.461, -14.622], [3.86, 3.804, -14.664], [3.788, 6.355, -14.639], [7.679, 6.344, -14.642], [3.85, 8.857, -14.617], [7.638, 8.846, -14.614], [7.681, 14.041, -14.616], [3.817, 14.059, -14.589], [3.78, 1.248, -14.58], [5.752, 12.835, -13.906], [5.758, 15.396, -13.905], [5.746, 10.104, -13.863], [5.729, 5.15, -13.848], [5.783, 2.57, -13.812], [5.741, 7.804, -13.49], [1.921, 3.86, -13.395], [1.896, 8.894, -13.15], [1.901, 11.518, -13.16], [1.893, 14.194, -13.151], [1.864, 6.407, -13.083], [1.853, 1.308, -12.956], [7.623, 2.487, -12.388], [7.67, 10.236, -12.352], [3.822, 10.243, -12.351], [3.766, 5.115, -12.303], [7.663, 4.974, -12.311], [3.847, 2.55, -12.274], [3.863, 7.685, -12.268], [7.609, 7.686, -12.256], [3.861, 12.849, -12.198], [7.645, 12.832, -12.191], [3.894, 0.006, -12.19], [7.6, 0.006, -12.127], [5.754, 14.127, -12.061], [5.748, 11.449, -12.028], [5.636, 3.939, -11.846], [5.743, 9.195, -11.339], [5.752, 6.147, -11.272], [5.881, 1.77, -11.153], [1.864, 5.115, -11.112], [1.918, 12.278, -11.069], [1.996, 2.735, -11.052], [1.901, 10.095, -10.91], [0.063, 8.967, -10.27], [3.742, 8.963, -10.269], [3.845, 1.196, -10.242], [3.796, 6.531, -10.242], [3.794, 14.04, -10.217], [0.007, 6.53, -10.236], [0.046, 13.994, -10.203], [0.074, 1.121, -10.116], [5.753, 9.516, -8.977], [5.76, 5.858, -8.938], [5.761, 13.558, -8.897], [5.77, 1.837, -8.861], [1.929, 13.52, -8.787], [1.919, 5.842, -8.821], [1.962, 1.785, -8.784], [1.91, 9.618, -8.762], [5.762, 11.518, -7.65], [5.766, 3.864, -7.625], [1.92, 3.827, -7.538], [5.759, 7.703, -7.484], [1.922, 11.572, -7.451], [5.783, 15.378, -7.429], [1.912, 7.727, -7.404], [1.95, 15.342, -7.317], [3.886, 11.541, -6.155], [3.89, -0.001, -6.058], [3.866, 3.847, -6.173], [3.86, 7.691, -6.101], [-0.046, 11.542, -6.158], [-0.009, 0.004, -6.068], [-0.025, 3.846, -6.172], [-0.032, 7.692, -6.101], [3.846, 13.462, -4.76], [3.846, 1.923, -4.76], [3.846, 5.77, -4.76], [3.846, 9.616, -4.76], [0.0, 13.462, -4.76], [0.0, 1.923, -4.76], [0.0, 5.77, -4.76], [0.0, 9.616, -4.76], [5.77, 9.616, -3.4], [5.77, 13.462, -3.4], [5.77, 1.923, -3.4], [5.77, 5.77, -3.4], [1.923, 9.616, -3.4], [1.923, 13.462, -3.4], [1.923, 1.923, -3.4], [1.923, 5.77, -3.4], [5.77, 11.539, -2.04], [5.77, 15.386, -2.04], [5.77, 3.846, -2.04], [5.77, 7.693, -2.04], [1.923, 11.539, -2.04], [1.923, 15.386, -2.04], [1.923, 3.846, -2.04], [1.923, 7.693, -2.04], [0.0, 7.693, -0.68], [0.0, 11.539, -0.68], [0.0, 0.0, -0.68], [0.0, 3.846, -0.68], [3.846, 7.693, -0.68], [3.846, 11.539, -0.68], [3.846, 0.0, -0.68], [3.846, 3.846, -0.68], [0.0, 9.616, 0.68], [0.0, 13.462, 0.68], [0.0, 1.923, 0.68], [0.0, 5.77, 0.68], [3.846, 9.616, 0.68], [3.846, 13.462, 0.68], [3.846, 1.923, 0.68], [3.846, 5.77, 0.68], [1.923, 5.77, 2.04], [1.923, 9.616, 2.04], [1.923, 13.462, 2.04], [1.923, 1.923, 2.04], [5.77, 5.77, 2.04], [5.77, 9.616, 2.04], [5.77, 13.462, 2.04], [5.77, 1.923, 2.04], [1.923, 7.693, 3.4], [1.923, 11.539, 3.4], [1.923, 15.386, 3.4], [1.923, 3.846, 3.4], [5.77, 7.693, 3.4], [5.77, 11.539, 3.4], [5.77, 15.386, 3.4], [5.77, 3.846, 3.4], [3.846, 3.846, 4.76], [3.846, 7.693, 4.76], [3.846, 11.539, 4.76], [3.846, 0.0, 4.76], [0.0, 3.846, 4.76], [0.0, 7.693, 4.76], [0.0, 11.539, 4.76], [0.0, 0.0, 4.76], [3.83, 5.771, 6.161], [3.822, 9.645, 6.103], [3.894, 13.449, 6.184], [3.844, 1.913, 6.064], [7.73, 5.767, 6.19], [7.679, 9.621, 6.115], [7.732, 13.45, 6.079], [-0.011, 1.921, 6.093], [1.934, 1.972, 7.396], [5.739, 1.871, 7.428], [5.746, 9.672, 7.45], [5.762, 5.727, 7.507], [1.904, 9.684, 7.483], [5.895, 13.345, 7.524], [1.895, 13.425, 7.508], [1.96, 5.811, 7.645], [1.862, 0.063, 8.73], [5.698, 7.75, 8.746], [5.735, 15.339, 8.818], [5.636, 3.734, 8.831], [1.938, 3.773, 8.904], [1.606, 11.555, 8.943], [1.91, 7.834, 8.953], [5.802, 11.476, 9.018], [3.125, 9.896, 9.608], [0.084, 13.656, 9.884], [3.785, 14.491, 9.979], [3.741, 12.107, 10.027], [7.573, 7.897, 10.195], [7.567, 3.777, 10.211], [0.202, 1.038, 10.251], [3.879, 3.815, 10.471], [4.043, 7.703, 10.392], [5.826, 9.482, 10.525], [5.846, 2.126, 10.634], [1.763, 2.716, 10.963], [2.173, 0.239, 10.962], [6.583, 5.806, 11.105], [5.935, 15.144, 11.14], [6.99, 11.59, 11.151], [2.046, 8.427, 11.258], [1.622, 11.363, 11.244], [4.377, 5.793, 11.599], [3.79, 10.083, 11.819], [3.716, 1.717, 11.981], [1.801, 13.578, 11.95], [2.189, 5.995, 12.131], [0.08, 9.52, 12.155], [0.228, 7.184, 12.317], [0.405, 4.529, 12.345], [4.023, 14.757, 12.307], [0.16, 15.214, 12.314], [3.846, 12.308, 12.319], [0.041, 2.27, 12.489], [2.999, 4.014, 12.671], [5.353, 8.06, 12.782], [5.436, 3.671, 12.842], [5.843, 10.695, 12.871], [5.814, 1.065, 13.032], [6.057, 13.359, 12.985], [6.167, 5.87, 13.34], [2.073, 9.963, 13.408], [2.131, 7.761, 13.595], [2.036, 2.077, 13.65], [2.06, 14.907, 13.809], [1.99, 12.423, 13.849], [0.061, 8.553, 14.398], [3.844, 5.88, 14.448], [4.029, 13.641, 14.506], [0.024, 3.405, 14.521], [0.09, 11.122, 14.494], [3.997, 11.1, 14.547], [3.957, 0.834, 14.615], [0.094, 13.71, 14.573], [0.463, 5.905, 14.631], [3.946, 8.562, 14.645], [0.099, 0.819, 14.689], [3.961, 3.343, 14.731], [5.89, 7.267, 15.311], [5.885, 9.731, 15.278], [5.88, 2.17, 15.377], [5.882, 4.631, 15.38], [5.875, 14.884, 15.355], [5.902, 12.438, 15.348], [2.061, 13.671, 16.009], [1.994, 3.412, 15.877], [1.989, 8.545, 16.04], [2.039, 0.843, 16.159], [2.074, 5.951, 16.311], [2.039, 11.106, 16.097], [0.122, 14.936, 16.85], [0.13, 4.665, 16.833], [0.106, 9.819, 16.735], [3.96, 14.93, 16.827], [3.948, 4.655, 16.834], [3.956, 9.827, 16.794], [0.126, 2.14, 16.855], [0.114, 7.244, 16.794], [0.126, 12.379, 16.783], [3.944, 2.112, 16.876], [3.956, 7.264, 16.794], [3.966, 12.378, 16.79], [5.889, 13.648, 17.512], [5.884, 3.407, 17.527], [5.887, 8.528, 17.45], [5.883, 0.846, 17.542], [5.87, 5.959, 17.516], [5.887, 11.08, 17.511], [2.042, 14.988, 18.293], [2.037, 4.681, 18.318], [2.031, 9.865, 18.233], [2.035, 2.081, 18.299], [2.035, 7.226, 18.3], [2.042, 12.337, 18.25], [3.965, 0.828, 19.089], [3.962, 5.965, 19.048], [3.965, 11.098, 19.027], [3.971, 3.395, 19.088], [3.974, 8.534, 19.018], [3.964, 13.656, 19.054], [0.103, 3.389, 19.083], [0.1, 8.538, 19.009], [0.117, 13.652, 19.06], [0.112, 0.83, 19.084], [0.108, 5.964, 19.039], [0.111, 11.097, 19.014], [5.884, 2.06, 19.863], [5.883, 7.206, 19.813], [5.886, 12.318, 19.823], [5.886, 14.976, 19.854], [5.882, 4.747, 19.846], [5.885, 9.867, 19.805], [2.039, 0.838, 20.554], [2.039, 5.956, 20.519], [2.039, 11.108, 20.487], [2.039, 3.39, 20.629], [2.039, 8.538, 20.549], [2.038, 13.659, 20.609], [0.112, 2.113, 21.33], [0.112, 7.261, 21.256], [0.117, 12.36, 21.286], [3.966, 2.12, 21.337], [3.965, 7.26, 21.273], [3.957, 12.364, 21.286], [0.116, 4.689, 21.299], [0.112, 9.818, 21.254], [0.116, 14.919, 21.324], [3.96, 4.7, 21.319], [3.966, 9.819, 21.26], [3.961, 14.923, 21.325], [5.885, 0.826, 21.994], [5.879, 5.993, 21.994], [5.882, 11.081, 21.966], [5.881, 3.442, 22.057], [5.882, 8.539, 22.039], [5.883, 13.632, 22.038]]}}], "notes_on_the_results": {"notes": ["in its cell the two crystals have mixed, so the interface isn't abrupt: the barrier there is that of the mixed layer found, and not of the contact's own crystal and face, and the interface energy includes the heat of that reaction, as far as this thin cell and short search let it go", "the search could add or remove atoms at the chemical potentials given, as if from a reservoir, and the interface energy includes what that gained; had the two crystals been their only source, with pure elements left over, the same cells would give 0.53 J/m², or less if those elements reacted in turn"]}, "run_times": ["structure search with the learned potential PET-MAD (304 atoms): 1,454 s on 16 vCPUs (Intel Xeon).", "r²SCAN relaxation in our DFT code (304 atoms): 291 s on 60 vCPUs (AMD EPYC).", "r²SCAN single point in our DFT code (304 atoms): 1,342 s on 60 vCPUs (AMD EPYC)."]}